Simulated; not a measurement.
{"formula": "LaIr2SnSb", "space_group": "P4/nmm", "property": "optical response and colour of a metal", "method": {"name": "r²SCAN", "program": "dft", "known_error": "In our tests on 21 metals, its reflectance near 633 nm missed the measured one by 4 percentage points in the median, but by 19 to 28 in copper, TiN and AuAl₂, and in an earlier test by 38 in VN."}, "notes": ["The spectrum is that of independent particles, without local fields or spin–orbit coupling. The free electrons' damping isn't calculated, but taken as 0.1 eV. The transitions between bands are smeared by 0.1 eV, and their lifetimes, which would smooth peaks and dips, are left out.", "A reflectance is a flat surface's at normal incidence, and the colour is that of its mirror reflection in daylight. They and ε are means over polarisations. The film is free-standing and has that mean ε, and the sunlight is AM1.5G. The sphere is far smaller than the wavelength, and a value for a range is a mean over photon energy.", "r²SCAN misplaces the f levels of La, so the transitions from or to them are unreliable.", "The lowest plasmon is taken as the first energy at which ε₁ rises through zero with an ε₂ under 2, or under 5 if that zero is sharp. The strongest peak of energy loss can lie far higher. Over 8 eV ε₁ often grazes zero, so the plasmon can be many eV wide, and another zero could have counted. Its energy hasn't been tested against measurement."], "values": {"unscreened_plasma_energy_of_free_electrons_eV": 3.37, "least_unscreened_plasma_energy_over_polarisations_eV": 1.79, "polarisation_of_plasmon_and_onset": "across c", "lowest_plasmon_eV": 15.75, "interband_onset_eV": null, "reflectance_percent": {"450 nm": 41, "550 nm": 47, "633 nm": 47, "650 nm": 49}, "permittivity_at_633_nm": {"ε1": 1.4, "ε2": 15}, "interband_ε2": {"0.5 eV": 32, "0.75 eV": 44, "1 eV": 30, "1.25 eV": 29, "1.5 eV": 18, "2 eV": 15, "3 eV": 11, "5 eV": 8.5}, "colour_CIELAB": {"L*": 74, "a*": -2, "b*": 5, "C*": 5}, "sunlight_absorbed_by_an_opaque_piece_percent": 48, "daylight_through_a_10_nm_film_percent": 30, "width_of_hyperbolic_range_eV": 0.0, "absorption_of_a_small_sphere_in_water_um2_per_um3": {"400 to 700 nm": 17, "700 to 1350 nm": 6.3}, "mean_interband_ε2_from_800_to_2500_nm": 31}, "structure": {"origin_choice": 2, "cell": {"a": 4.573, "c": 10.514}, "sites": [["La", "2c", 0.25, 0.25, 0.2498], ["Ir", "2a", 0.75, 0.25, 0], ["Ir", "2c", 0.25, 0.25, 0.6199], ["Sn", "2c", 0.25, 0.25, 0.8689], ["Sb", "2b", 0.75, 0.25, 0.5]], "relaxed_in": "r²SCAN", "starting_structure": "a calculated one from the Open Quantum Materials Database"}, "ground_state": {"method": "r²SCAN", "program": "dft", "energy_above_hull_meV_per_atom": 27, "magnetic_order": "none"}, "notes_on_the_results": {"notes": ["The free electrons' plasma energy is 3.37 eV (3.9 across c and 1.8 along c). The plasmon is given for light polarised across c, where the crystal conducts best. That polarisation's ε₁ first rises through zero at 0.95 eV, but with an ε₂ of 25 that is too damped to count as a plasmon. The lowest zero that is sharp, or has little loss, is the plasmon at 15.75 eV.", "Up to 8 eV, the mean ε₂ of the transitions between bands has a local peak of 44 at 0.8 eV. For light polarised across c, the ε₂ of the transitions between bands is already over 1 at 0.3 eV, the lowest energy that is looked at, so no onset is given. A clear window, in which it stays under 1 just above the plasmon, is looked for only where the plasmon lies under 5 eV.", "At 633 nm, depending on the polarisation, it reflects 48% across c and 45% along c, a contrast of 3 points.", "The absorption of a small sphere of it in water has no strong, clear peak between 0.5 and 5 eV, but rises to 47 μm² per μm³ by 5 eV. The sphere's plasmon needs ε₁ near −3.5 and a small ε₂.", "From 4.87 eV to 6.49 eV, ε₁ is negative for one polarisation and positive for another, and that is the widest of several such stretches. But to count as hyperbolic it has to be larger in size than ε₂ in both, and no such range is 0.05 eV wide. Within that stretch it comes nearest at 5.24 eV, where ε is 2.0 + 8.5i across c and −1.1 + 8.7i along c.", "The remaining notes are on the crystal's structure and ground state.", "The crystal lies 27 meV per atom above another structure of this formula, one built by analogy with a form of LaRh₂SnSb, in space group P4/nmm too but with its atoms arranged differently."]}, "run_times": {"this_property": ["r²SCAN single point with independent-particle optics (10 atoms, 256 k-points, 128-point k-mesh for the optics, 183 bands, k·p interpolation between the k-points): 3.5 min on 4 vCPUs (AMD EPYC)."]}}